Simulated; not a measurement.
{"formula": "Ba2Hf7O16", "space_group": "R-3", "property": "phonon spectrum", "method": {"name": "harmonic phonons by finite displacements in r²SCAN", "program": "The DFT code for the forces and phonopy 4.13 for the interpolation, with our own scripts for the force constants and sums", "known_error": "In our tests of r²SCAN on insulators without moments, the highest optical frequency at Γ, without any longitudinal shift, was typically 1.3% from the measured one (91 crystals) and the entropy at 298 K 1.2% (62), with nine in ten within about 6 and 4%, but one soft polar mode was 30% too low."}, "notes": ["The force constants are from frozen waves at 4 distinct wavevectors, on a superlattice that is at least 12 Å across.", "The LO–TO splitting is from Born charges and ε∞ found by perturbation theory with r²SCAN.", "The sums over the modes are given whether or not the crystal survives to each temperature, and leave out anharmonicity and thermal expansion.", "An instability between the calculated wavevectors could be missed, as could a weak one to a uniform strain.", "The Debye temperature is that of a Debye spectrum with the same mean frequency, and can lie far from the usual one, which rests on the sound waves.", "The dispersion's lines are in the reciprocal axes of the conventional cell, and run from Γ up to the wave that doubles the primitive cell. A point with * is interpolated, which is least sure for the lowest branches, and can make a real mode imaginary. At ζ = 0 the longitudinal modes have their shift for that direction.", "Wavevectors q are in the reciprocal axes of the conventional cell.", "The values leave out spin–orbit coupling.", "The remaining notes are on the crystal's structure and ground state.", "The gap in r²SCAN is typically 20 to 30% too narrow, by our tests."], "values": {"has_imaginary_modes": false, "highest_frequency_cm-1": 773, "optical_frequencies_at_gamma_cm-1": [88, 88, 90, 95, 95, 111, 120, 120, 120, 120, 125, 143, 149, 149, 159, 159, 178, 178, 181, 191, 196, 196, 201, 212, 227, 251, 258, 258, 260, 260, 295, 295, 302, 303, 303, 304, 326, 334, 334, 362, 362, 365, 365, 378, 386, 386, 387, 398, 430, 444, 444, 460, 472, 472, 482, 492, 515, 532, 532, 556, 556, 580, 580, 588, 588, 591, 633, 701, 701, 723, 723, 772], "frequencies_at_zone_boundary_cm-1": {"q = (0, 0, 3/2)": [54, 54, 60, 60, 95, 100, 100, 102, 110, 114, 116, 116, 117, 117, 127, 147, 151, 151, 167, 167, 185, 185, 188, 188, 200, 204, 217, 225, 251, 251, 262, 262, 267, 297, 300, 300, 307, 307, 314, 343, 343, 346, 346, 358, 364, 364, 375, 387, 387, 422, 424, 439, 448, 448, 472, 472, 482, 487, 513, 534, 534, 550, 550, 580, 580, 587, 587, 591, 600, 704, 704, 708, 721, 721, 773], "q = (1/2, 0, 1/2)": [70, 82, 85, 88, 88, 96, 99, 100, 109, 109, 112, 118, 119, 121, 140, 141, 145, 150, 156, 160, 179, 184, 194, 202, 204, 206, 214, 226, 242, 263, 264, 281, 284, 284, 293, 295, 302, 306, 318, 328, 338, 341, 348, 352, 359, 371, 387, 394, 402, 413, 437, 440, 445, 457, 469, 472, 483, 495, 514, 532, 534, 539, 553, 559, 563, 589, 596, 609, 654, 680, 698, 699, 702, 712, 759], "q = (0, 1/2, 1)": [74, 85, 87, 88, 94, 95, 96, 100, 104, 109, 109, 115, 120, 123, 133, 139, 148, 157, 157, 163, 171, 183, 187, 194, 206, 208, 222, 235, 236, 270, 273, 280, 280, 285, 288, 290, 295, 297, 330, 331, 338, 340, 352, 360, 364, 367, 378, 390, 391, 422, 428, 442, 447, 455, 465, 474, 475, 512, 521, 524, 530, 540, 552, 560, 566, 590, 596, 613, 652, 683, 696, 702, 704, 709, 757]}, "dispersion_cm-1": {"(ζ, 0, 0)": {"ζ = 0": [0, 0, 0, 88, 88, 90, 95, 95, 111, 120, 120, 120, 120, 125, 143, 149, 149, 159, 160, 178, 178, 181, 191, 196, 201, 202, 212, 227, 251, 258, 260, 260, 271, 295, 302, 303, 303, 304, 326, 330, 334, 354, 362, 365, 365, 377, 386, 386, 387, 398, 430, 436, 444, 460, 472, 472, 482, 492, 506, 515, 532, 553, 556, 556, 580, 588, 588, 591, 633, 656, 701, 708, 723, 723, 772], "ζ = 3/4*": [57, 60, 79, 84, 91, 94, 101, 104, 108, 111, 114, 116, 123, 129, 133, 140, 142, 150, 158, 166, 169, 183, 193, 198, 201, 213, 214, 225, 245, 247, 265, 276, 279, 285, 289, 302, 308, 318, 320, 325, 336, 347, 352, 359, 368, 370, 380, 387, 393, 411, 430, 438, 447, 464, 469, 473, 482, 485, 515, 527, 534, 541, 554, 561, 566, 588, 590, 602, 639, 688, 701, 705, 713, 718, 763], "ζ = 3/2": [74, 85, 87, 88, 94, 95, 96, 100, 104, 109, 109, 115, 120, 123, 133, 139, 148, 157, 157, 163, 171, 183, 187, 194, 206, 208, 222, 235, 236, 270, 273, 280, 280, 285, 288, 290, 295, 297, 330, 331, 338, 340, 352, 360, 364, 367, 378, 390, 391, 422, 428, 442, 447, 455, 465, 474, 475, 512, 521, 524, 530, 540, 552, 560, 566, 590, 596, 613, 652, 683, 696, 702, 704, 709, 757]}, "(ζ, ζ, 0)": {"ζ = 0": [0, 0, 0, 88, 88, 90, 95, 95, 111, 120, 120, 120, 120, 125, 143, 149, 149, 159, 160, 178, 178, 181, 191, 196, 201, 202, 212, 227, 251, 258, 260, 260, 271, 295, 302, 303, 303, 304, 326, 330, 334, 354, 362, 365, 365, 377, 386, 386, 387, 398, 430, 436, 444, 460, 472, 472, 482, 492, 506, 515, 532, 553, 556, 556, 580, 588, 588, 591, 633, 656, 701, 708, 723, 723, 772], "ζ = 1/3*": [75, 77, 86, 88, 96, 97, 99, 100, 104, 107, 111, 111, 117, 118, 125, 141, 154, 159, 167, 173, 179, 185, 189, 190, 202, 212, 219, 238, 247, 256, 258, 272, 286, 289, 294, 295, 302, 313, 315, 328, 329, 342, 349, 353, 362, 365, 379, 387, 416, 418, 437, 441, 448, 457, 462, 468, 479, 506, 514, 527, 530, 539, 550, 567, 568, 580, 610, 612, 650, 684, 694, 700, 702, 704, 758], "ζ = 1/2": [74, 85, 87, 88, 94, 95, 96, 100, 104, 109, 109, 115, 120, 123, 133, 139, 148, 157, 157, 163, 171, 183, 187, 194, 206, 208, 222, 235, 236, 270, 273, 280, 280, 285, 288, 290, 295, 297, 330, 331, 338, 340, 352, 360, 364, 367, 378, 390, 391, 422, 428, 442, 447, 455, 465, 474, 475, 512, 521, 524, 530, 540, 552, 560, 566, 590, 596, 613, 652, 683, 696, 702, 704, 709, 757]}, "(0, 0, ζ)": {"ζ = 0": [0, 0, 0, 88, 88, 93, 95, 95, 111, 120, 120, 120, 120, 125, 143, 149, 149, 159, 159, 178, 178, 181, 196, 196, 197, 205, 212, 227, 251, 258, 258, 260, 260, 295, 295, 303, 303, 304, 306, 334, 334, 362, 362, 365, 365, 377, 386, 386, 387, 390, 426, 442, 444, 444, 472, 472, 482, 492, 514, 532, 532, 556, 556, 580, 580, 588, 588, 591, 598, 701, 701, 709, 723, 723, 772], "ζ = 3/4*": [30, 30, 58, 78, 78, 94, 99, 99, 109, 115, 115, 123, 123, 126, 143, 146, 146, 157, 167, 167, 179, 179, 193, 193, 199, 205, 220, 221, 254, 254, 260, 261, 261, 299, 299, 299, 302, 302, 311, 337, 337, 355, 355, 365, 365, 367, 377, 387, 387, 409, 427, 441, 446, 446, 472, 472, 482, 489, 514, 533, 533, 553, 553, 580, 580, 588, 588, 591, 599, 702, 702, 708, 722, 722, 772], "ζ = 3/2": [54, 54, 60, 60, 95, 100, 100, 102, 110, 114, 116, 116, 117, 117, 127, 147, 151, 151, 167, 167, 185, 185, 188, 188, 200, 204, 217, 225, 251, 251, 262, 262, 267, 297, 300, 300, 307, 307, 314, 343, 343, 346, 346, 358, 364, 364, 375, 387, 387, 422, 424, 439, 448, 448, 472, 472, 482, 487, 513, 534, 534, 550, 550, 580, 580, 587, 587, 591, 600, 704, 704, 708, 721, 721, 773]}}, "density_of_states": {"bin_width_cm-1": 40, "percent_of_modes": [0, 3, 14, 8, 8, 6, 6, 8, 7, 6, 4, 7, 3, 6, 4, 2, 2, 6, 1, 1]}, "mean_frequency_cm-1": 336, "mean_frequency_by_element_cm-1": {"Ba": 128, "Hf": 159, "O": 440}, "debye_temperature_of_the_mean_frequency_K": 645, "widest_gap_cm-1": 34, "branch_groups": [{"branches": 74, "range_cm-1": [0, 723], "kinetic_energy_percent": {"O": 64, "Hf": 28}}, {"branches": 1, "range_cm-1": [757, 773], "kinetic_energy_percent": {"O": 98}}], "zero_point_energy_meV_per_atom": 62.6, "vibrational_free_energy_meV_per_atom": {"50 K": 62, "100 K": 61, "200 K": 51, "298 K": 33, "600 K": -59, "1000 K": -236}, "vibrational_entropy_J_per_K_mol_atoms": {"50 K": 1.5, "100 K": 5.5, "200 K": 13.8, "298 K": 20.9, "600 K": 36.1, "1000 K": 48.3}, "isochoric_heat_capacity_J_per_K_mol_atoms": {"50 K": 3.4, "100 K": 8.5, "200 K": 15.8, "298 K": 19.5, "600 K": 23.3, "1000 K": 24.3}, "isochoric_specific_heat_at_298_K_J_per_g_K": 0.274, "mean_on_site_force_constant_N_per_m": {"Ba": 152, "Hf": 348, "O": 205}, "rms_displacement_along_one_axis_at_298_K_Å": {"Ba": 0.068, "Hf": 0.056, "O": 0.073}, "rms_displacement_along_one_axis_at_0_K_Å": {"Ba": 0.033, "Hf": 0.027, "O": 0.053}, "rms_displacement_by_axis_at_298_K_Å": {"Ba": {"c": 0.064, "perpendicular to c": 0.069}, "Hf": {"c": 0.052, "perpendicular to c": 0.058}, "O": {"c": 0.07, "perpendicular to c": 0.074}}}, "structure": {"cell": {"a": 6.437, "c": 27.028}, "sites": [["Ba", "6c", 0, 0, 0.3339], ["Hf", "3a", 0, 0, 0], ["Hf", "18f", 0.0028, 0.3672, 0.8835], ["O", "6c", 0, 0, 0.2337], ["O", "6c", 0, 0, 0.4328], ["O", "18f", 0.0053, 0.2677, 0.9549], ["O", "18f", 0.0126, 0.285, 0.1373]], "relaxed_in": "r²SCAN", "starting_structure": "a calculated one from the Materials Project"}, "ground_state": {"method": "r²SCAN", "program": "dft", "energy_above_hull_meV_per_atom": 46, "magnetic_order": "none"}, "notes_on_the_results": {"notes": ["The optical frequencies at Γ are without the shift of the longitudinal modes, which takes none above the highest.", "The zone's boundary is listed only where a wave doubles the cell. The softest mode there has 88% of its kinetic energy on Hf and 12% on O, and moves the atoms mostly perpendicular to c."]}, "run_times": {"this_property": ["r²SCAN single point, 27 runs (25 atoms, 32 k-points): 18 to 41 s each on 4 vCPUs (AMD EPYC), summing to 16 min.", "r²SCAN single point, 91 runs (50 atoms, 16 k-points): 23 to 42 s each on 16 vCPUs (AMD EPYC), summing to 46 min.", "r²SCAN DFPT permittivity and Born charges with their ground state (25 atoms, 32 k-points, further k-points of its own for the field's response): 28 s on 4 vCPUs (AMD EPYC 9R45).", "phonopy, phonon spectrum and thermal properties from given force constants (25 atoms): 11 s on 4 vCPUs (AMD EPYC).", "phonopy, phonon density of states from given force constants (25 atoms): 6 s on 4 vCPUs (AMD EPYC).", "phonopy, phonon dispersion from given force constants (25 atoms): 2 s on 4 vCPUs (AMD EPYC).", "Together these used 13 vCPU-hours."]}}